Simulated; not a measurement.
{"formula": "NpO2", "space_group": "Fm-3m", "property": "effective masses", "method": {"name": "r²SCAN without spin–orbit coupling or phonons, as the bare bands' conductivity masses, averaged over each edge's carriers at 300 K", "program": "The DFT code and BoltzTraP2 26.3.1"}, "notes": ["The distance to the next band is the least at one k-point, among the states within 0.1 eV of the edge.", "A density-of-states mass is that of one band with both spins which would hold as many carriers.", "The moments are held in their order, which a real crystal may have lost at 300 K. Another order, even of nearly the same energy, can halve or double a heavy mass.", "In reality an actinide's 5f bands are much changed by spin–orbit coupling and by correlation, which are left out, so the figures for any edge that is made of them are only a rough guide.", "The remaining notes are on the crystal's structure and ground state.", "A partly filled 5f shell has several states in r²SCAN, and a calculation can end in one that is up to 0.1 eV per atom above the lowest, with another gap and another ranking of the magnetic orders.", "The ground state's moments on neptunium are the spins alone, without the orbital moments that spin–orbit coupling brings. The real moments on neptunium, and their order, may be quite different, or they may vanish.", "r²SCAN puts the filled 5f levels of neptunium too high and the empty ones too low, so the real gap may be much wider than r²SCAN's, as it was by 1.5 to 2 eV in our tests of three dioxides.", "With spin–orbit coupling a gap in r²SCAN is usually too narrow, so it needn't be nearer the real one than the gap without.", "r²SCAN can choose the wrong magnetic order, or give one to a crystal that really has none."], "caution": "Some of these results are doubtful; see the notes after them.", "structure": {"cell": {"a": 5.429}, "sites": [["Np", "4a", 0, 0, 0], ["O", "8c", 0.25, 0.25, 0.25]], "relaxed_in": "r²SCAN", "starting_structure": "a measured one from the Crystallography Open Database"}, "values": {"electron_mass_mₑ": 2.8, "electron_density_of_states_mass_mₑ": 8.6, "effective_density_of_conduction_states_at_300_K_per_cm3": 6.3e+20, "conduction_bottom_at": "L", "distance_to_the_next_conduction_band_of_its_spin_eV": 0.44, "distance_to_the_conduction_bottom_of_the_other_spin_eV": 0.88, "hole_mass_mₑ": 3.8, "hole_density_of_states_mass_mₑ": 7.4, "effective_density_of_valence_states_at_300_K_per_cm3": 5.1e+20, "valence_top_at": "X", "distance_to_the_next_valence_band_of_its_spin_eV": 0.0, "distance_to_the_valence_top_of_the_other_spin_eV": 2.21}, "ground_state": {"method": "r²SCAN", "program": "dft", "energy_above_hull_meV_per_atom": 0, "magnetic_order": "ferromagnetic"}, "notes_on_the_results": {"notes": ["Two bands of one spin meet at the valence top.", "The gap of these bands, 0.71 eV, is well under HSE06's, 2.71, so their edges may be other states than the real ones, or have other shapes."], "on_the_method": {"known_error": "We have no test on magnets or on bands as narrow as its holes', whose masses depend strongly on the functional, and whose real carriers often hop as small polarons."}}, "run_times": {"this_property": ["r²SCAN single point with band energies, 5 runs (3 atoms, 1,024 k-points, spin-polarised): from 11 s (bands at 56 k-points) to 16 s (bands at 320 k-points) on 4 vCPUs (AMD EPYC), summing to 70 s.", "BoltzTraP2, band interpolation and Boltzmann transport (3 atoms, 5 bands, 490 irreducible k-points): 15 s on 4 vCPUs (AMD EPYC).", "Together these used 5.7 vCPU-minutes."]}}